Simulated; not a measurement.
{"formula": "TlCeS2", "space_group": "R-3m", "property": "effective masses", "method": {"name": "r²SCAN+rVV10 without spin–orbit coupling or phonons, as the bare bands' conductivity masses, averaged over each edge's carriers at 300 K", "program": "The DFT code and BoltzTraP2 26.3.1"}, "notes": ["A carrier's mass is the harmonic mean over directions.", "The distance to the next band is the least at one k-point, among the states within 0.1 eV of the edge.", "A density-of-states mass is that of one band with both spins which would hold as many carriers.", "Spin–orbit coupling on its heavy atoms can change the masses markedly.", "The moments are held in their order, which a real crystal may have lost at 300 K. Another order, even of nearly the same energy, can halve or double a heavy mass.", "Values are capped at 50 mₑ. A heavier mass is only rough, and the interpolation's noise can make it far too light.", "Coordinates of k are in the reciprocal axes of the conventional cell.", "The remaining notes are on the crystal's structure and ground state.", "r²SCAN leaves the 4f electron of trivalent Ce at the Fermi level, which can make an insulator a metal. A partly filled 4f shell has several states in r²SCAN, and a calculation can end in one that is up to 0.1 eV per atom above the lowest.", "With spin–orbit coupling a gap in r²SCAN+rVV10 is usually too narrow, so it needn't be nearer the real one than the gap without.", "r²SCAN+rVV10 can choose the wrong magnetic order, or give one to a crystal that really has none."], "caution": "Some of these results are doubtful; see the notes after them.", "structure": {"cell": {"a": 4.197, "c": 22.131}, "sites": [["Tl", "3a", 0, 0, 0], ["Ce", "3b", 0, 0, 0.5], ["S", "6c", 0, 0, 0.2355]], "relaxed_in": "r²SCAN+rVV10", "starting_structure": "a calculated one from the Open Quantum Materials Database"}, "values": {"electron_mass_mₑ": 5.2, "electron_masses_by_direction_mₑ": {"in the ab plane": 4.8, "along c": 6.1}, "electron_density_of_states_mass_mₑ": 10, "effective_density_of_conduction_states_at_300_K_per_cm3": 8.1e+20, "conduction_bottom_at": "near k = (0.22, 0.32, 1.33)", "distance_to_the_next_conduction_band_of_its_spin_eV": 0.0, "distance_to_the_conduction_bottom_of_the_other_spin_eV": 0.38, "hole_mass_mₑ": 31, "hole_masses_by_direction_mₑ": {"in the ab plane": 22, "along c": "over 50"}, "hole_density_of_states_mass_mₑ": 20, "effective_density_of_valence_states_at_300_K_per_cm3": 2.2e+21, "valence_top_at": "near k = (0.32, 0.32, 0)", "distance_to_the_next_valence_band_of_its_spin_eV": 1.58, "distance_to_the_valence_top_of_the_other_spin_eV": 1.09}, "ground_state": {"method": "r²SCAN+rVV10", "program": "dft", "energy_above_hull_meV_per_atom": 0, "magnetic_order": "ferromagnetic", "kind_of_order_is_decided_in_this_method": false}, "notes_on_the_results": {"notes": ["Holes, whose edge lies at a point near k = (0.32, 0.32, 0): 22.0 mₑ in the ab plane and 210 along c, with a harmonic mean of 31.3. Their density-of-states mass, that of one band with both spins which would hold as many carriers as all their valleys do, is 19.9 mₑ. At the edge's own wavevector, the next band of its spin lies 2.41 eV lower. Among the states within 0.1 eV of the edge, that vertical distance falls to about 1.58 eV. The other spin's edge lies about 1.09 eV lower.", "HSE06 puts the conduction bottom at zone-boundary point k = (0, 0.5, 1), so the electrons' masses may differ from these.", "HSE06 puts the valence top at zone-boundary point k = (0, 0, 1.5), so the holes' masses may differ from these.", "The gap of these bands, 0.81 eV, is well under HSE06's, 2.54, so their edges may be other states than the real ones, or have other shapes.", "The conduction band may be cerium's 4f, which r²SCAN misplaces.", "The remaining notes are on the crystal's structure and ground state.", "The magnetic order is undecided, since the lowest states are too close to rank with confidence.", "Beside the open 4f shell of trivalent Ce, the gap in r²SCAN+rVV10 usually opens at the 4f levels, and one of this size was typically a third of HSE06's in our tests."], "on_the_method": {"known_error": "We have no test on magnets or on bands as narrow as its electrons' and holes', whose masses depend strongly on the functional, and whose real carriers often hop as small polarons."}}, "run_times": {"this_property": ["r²SCAN+rVV10 single point with band energies, 2 runs (4 atoms, 392 k-points, spin-polarised): 42 s (bands at 58 k-points) and 52 s (bands at 2 k-points) on 4 vCPUs (Intel Xeon).", "r²SCAN+rVV10 single point with band energies, 4 runs (4 atoms, 392 k-points, spin-polarised): from 10 s (bands at 320 k-points) to 24 s (bands at 288 k-points) on 16 vCPUs, summing to 64 s.", "BoltzTraP2, band interpolation and Boltzmann transport (4 atoms, 7 bands, 488 irreducible k-points): 9 s on 4 vCPUs (Intel Xeon).", "Together these used 24 vCPU-minutes."]}}